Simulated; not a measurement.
{"formula": "Sr6Ru3O14", "space_group": "P3", "property": "effective masses", "method": {"name": "r²SCAN without spin–orbit coupling or phonons, as the bare bands' conductivity masses, averaged over each edge's carriers at 300 K", "program": "The DFT code and BoltzTraP2 26.3.1", "known_error": "Our tests don't cover masses that fail their checks, or that are from a gap under 0.1 eV."}, "notes": ["The remaining notes are on the crystal's structure and ground state.", "r²SCAN can choose the wrong magnetic order, or give one to a crystal that really has none."], "caution": "Some of these results are doubtful; see the notes after them.", "values": {"electron_mass_mₑ": null, "hole_mass_mₑ": null}, "structure": {"cell": {"a": 8.83, "c": 5.289}, "sites": [["Sr", "3d", 0.0058, 0.4467, 0], ["Sr", "3d", 0.2982, 0.2111, 0.4626], ["Ru", "1a", 0, 0, 0.0145], ["Ru", "1b", "1/3", "2/3", 0.5598], ["Ru", "1c", "2/3", "1/3", 0.6524], ["O", "1a", 0, 0, 0.6785], ["O", "1b", "1/3", "2/3", 0.224], ["O", "3d", 0.0636, 0.2077, 0.1753], ["O", "3d", 0.2004, 0.743, 0.7002], ["O", "3d", 0.4549, 0.2598, 0.8645], ["O", "3d", 0.5258, 0.1204, 0.4465]], "relaxed_in": "r²SCAN", "starting_structure": "a calculated one from the Alexandria database"}, "ground_state": {"method": "r²SCAN", "program": "dft", "energy_above_hull_meV_per_atom": 99, "magnetic_order": "ferrimagnetic", "kind_of_order_is_decided_in_this_method": false}, "notes_on_the_results": {"notes": ["Carrier masses, by BoltzTraP2 on the DFT code's bands in r²SCAN without spin–orbit coupling, whose gap is 0.06 eV. They are averaged over the carriers in all of a band edge's valleys at 300 K, with one relaxation time, and over magnetic domains. The figures in these notes are only a guide, and aren't given as values.", "Electrons, whose edge lies at A: 35.7 mₑ in the ab plane and 7.35 along c, with a harmonic mean of 15.6. Their density-of-states mass, that of one band with both spins which would hold as many carriers as all their valleys do, is 5.99 mₑ. At the edge's own wavevector, the next band of its spin lies 0.05 eV higher. Among the states within 0.1 eV of the edge, that vertical distance falls to zero. The other spin's edge lies about 0.75 eV higher.", "Holes, whose edge lies at M: 48.7 mₑ in the ab plane and 20.3 along c, with a harmonic mean of 33.2. Their density-of-states mass, that of one band with both spins which would hold as many carriers as all their valleys do, is 9.42 mₑ. At the edge's own wavevector, the next band of its spin lies 0.59 eV lower. Among the states within 0.1 eV of the edge, that vertical distance falls to about 0.53 eV. The other spin's edge lies about 0.36 eV lower.", "With a gap under 0.1 eV the masses are unsure, since a slight error in the levels could close it, or change a light mass greatly.", "The remaining notes are on the crystal's structure and ground state.", "The magnetic order is undecided, since the lowest states are too close to rank with confidence.", "A distortion to a lower symmetry strains the crystal by up to 0.4% and shifts atoms by up to 0.08 Å, which is averaged out in the structure that is given.", "Without a U, the gap in r²SCAN of a compound with moments on an open d shell can be several times too narrow.", "The ground state leaves out spin–orbit coupling, which is strong on Ru, and can change or remove the moments, and with them the order and any gap."]}, "run_times": {"this_property": ["r²SCAN single point with band energies, 4 runs (23 atoms, 288 k-points, spin-polarised): from 2.5 min (bands at 79 k-points) to 3.6 min (bands at 320 k-points) on 16 vCPUs (AMD EPYC), summing to 12 min.", "BoltzTraP2, band interpolation and Boltzmann transport (23 atoms, 5 bands, 121 irreducible k-points): 3 s on 4 vCPUs (AMD EPYC).", "Together these used 3.3 vCPU-hours."]}}